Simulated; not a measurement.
{"formula": "La4MgZn5", "space_group": "P4/mmm", "property": "plasma frequency and Fermi velocity", "method": {"name": "r²SCAN", "program": "The DFT code and BoltzTraP2 26.3.1", "known_error": "In our tests on 28 metals, its plasma frequencies missed the measured ones by 13% in the median and were mostly too high, most of all in the magnets Fe and FeSn, at 1.7 and 2.6 times the measured."}, "notes": ["BoltzTraP2 interpolated the bands from 1368 irreducible k-points. The sums over the Fermi surface are at 300 K, without spin–orbit coupling. The plasma frequency is Drude's, unscreened. All electrons are taken to have one mean free path λ, which isn't calculated. Correlations that make electrons heavier are left out.", "These are the figures of the magnetic order that is given, and can change much with that order."], "caution": "The crystal's structure or ground state is in some doubt; see the notes after the results.", "values": {"plasma_frequency_eV": 3.56, "rms_fermi_velocity_1e5_m_per_s": 3.99, "resistivity_times_mean_free_path_1e-16_ohm_m2": 17.8, "lowest_plasma_frequency_eV": 2.78, "highest_plasma_frequency_eV": 3.89, "resistivity_times_mean_free_path_along_best_axis_1e-16_ohm_m2": 14.9, "resistivity_times_mean_free_path_along_worst_axis_1e-16_ohm_m2": 29.1, "spin_polarisation_of_current_percent": -4}, "structure": {"cell": {"a": 3.67, "c": 18.385}, "sites": [["La", "2g", 0, 0, 0.1888], ["La", "2g", 0, 0, 0.395], ["Mg", "1a", 0, 0, 0], ["Zn", "1d", 0.5, 0.5, 0.5], ["Zn", "2h", 0.5, 0.5, 0.078], ["Zn", "2h", 0.5, 0.5, 0.2924]], "relaxed_in": "r²SCAN", "starting_structure": "a calculated one from the Alexandria database"}, "ground_state": {"method": "r²SCAN", "program": "dft", "energy_above_hull_meV_per_atom": 71, "magnetic_order": "ferrimagnetic", "kind_of_order_is_decided_in_this_method": false}, "notes_on_the_results": {"notes": ["The plasma frequency is 3.89 eV in the ab plane and 2.78 along c, with a root mean square of 3.56.", "The resistivity times λ is 14.9 × 10⁻¹⁶ Ω m² in the ab plane and 29.1 along c, with a harmonic mean of 17.8.", "The mean plasma frequency is 2.47 eV for the majority spin and 2.56 eV for the minority spin, which add in squares. In these sums the two spins have 0.36 and 0.39 states per eV and atom, with root-mean-square velocities of 4.00 and 3.98 × 10⁵ m/s. With one relaxation time, the current's spin polarisation is 4%, in favour of the minority spin.", "The remaining notes are on the crystal's structure and ground state.", "The magnetic order is undecided, since the lowest states are too close to rank with confidence. DFT often gives a metal weak moments that the real one lacks, so this one's may not be real."]}, "run_times": {"this_property": ["r²SCAN single point with band energies, 10 runs (10 atoms, 392 k-points, spin-polarised): from 20 s (bands at 45 k-points) to 73 s (bands at 320 k-points) on 16 vCPUs (AMD EPYC), summing to 8.8 min.", "BoltzTraP2, band interpolation and Boltzmann transport, 5 runs (10 atoms): from 8 s (21 bands, 45 irreducible k-points) to 23 s (22 bands, 1,368 irreducible k-points) on 4 vCPUs (AMD EPYC), summing to 62 s.", "Together these used 2.4 vCPU-hours."]}}